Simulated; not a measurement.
{"formula": "ZrPtAl", "space_group": "Pnma", "property": "orbital make-up of the electronic states", "method": {"name": "r²SCAN, with Löwdin's projections of the states", "program": "our DFT code", "known_error": "In our tests on 61 crystals, our DFT code and VASP agreed within 0.05 eV on a centre and 1 point on a share nine times in ten, but another choice of orbitals often changes a share by 10 to 60% of itself, and typically moves a centre by 0.1 eV, or by 0.3 for an early metal's d and 0.7 for a metal's p."}, "notes": ["Our DFT code projects the states on free atoms' orbitals, made orthogonal by Löwdin's method, and our own script averages over energy, so counts and shares are approximate.", "A shell's centre is the mean energy of the middle 80% of its filled states, over all its element's atoms, and its marks are the means around their 10% and 90% points. Its count includes its share of the bonds, so a formally empty shell has one too.", "Energies are from the Fermi level, and states are counted down to −12 eV, or −17 for Zr 4d and Al 3p. A shell may have gaps between its marks, so its centre is a mean and needn't be a level. Weight in a distant band can pull a mark far out, and the centre too.", "Densities of states are of both spins, and are converged to about 5%, except beside narrow peaks and in dips. Those at the Fermi level are averaged over about 0.1 eV, so beside a steep edge they take in its tail.", "The rest of the states lies in shells that aren't named, such as most elements' outer s, or in no orbital, as between the atoms. Most metals' empty p shells aren't projected on, so their neighbours' counts and shares take in part of that weight.", "These states are calculated without spin–orbit coupling, which would split Pt 5d."], "values": {"filled_shells": {"Zr 4d": {"electrons_per_atom": 2.9, "centre_eV": -2.47, "lower_mark_eV": -5.7, "upper_mark_eV": -0.3}, "Pt 5d": {"electrons_per_atom": 8.9, "centre_eV": -4.29, "lower_mark_eV": -5.5, "upper_mark_eV": -2.9}, "Al 3p": {"electrons_per_atom": 2.4, "centre_eV": -3.26, "lower_mark_eV": -6.6, "upper_mark_eV": -0.5}}, "states_at_the_fermi_level_per_eV_per_atom": 0.5, "mean_states_per_eV_per_atom_in_ranges_from_the_fermi_level": {"−1.5 to 0 eV": 0.62, "−0.3 to 0 eV": 0.67, "0 to 0.3 eV": 0.46, "0 to 1.5 eV": 0.63}, "shares_at_the_fermi_level_percent": {"Zr 4d": 54, "Al 3p": 21, "Pt 5d": 13, "the rest": 13}, "states_at_the_fermi_level_per_eV_per_atom_of_its_element": {"Zr 4d": 0.81, "Pt 5d": 0.19, "Al 3p": 0.32}}, "structure": {"cell": {"a": 6.725, "b": 4.189, "c": 7.549}, "sites": [["Zr", "4c", 0.0137, 0.25, 0.1861], ["Pt", "4c", 0.2647, 0.25, 0.8984], ["Al", "4c", 0.1506, 0.25, 0.5723]], "relaxed_in": "r²SCAN", "starting_structure": "a calculated one from the Alexandria database"}, "ground_state": {"method": "r²SCAN", "program": "our DFT code", "energy_above_hull_meV_per_atom": 9, "magnetic_order": "none"}, "notes_on_the_results": {"notes": ["Within 1.5 eV of the Fermi level the density of states, per eV and atom and averaged over about 0.1 eV, is highest (1.04) at +0.95 eV. It stays above half of that from +0.73 to +1.43 eV. Within 1.5 eV of the Fermi level it is lowest (0.43) at +0.65 eV.", "The remaining notes are on the crystal's structure and ground state.", "The crystal lies 9 meV per atom above another structure of this formula, one from the Materials Project in space group P-62c."]}, "run_times": {"this_property": ["Our DFT code, r²SCAN single point with density of states (12 atoms, 270 k-points, 1,440-point k-mesh for the density of states): 46 s on 16 vCPUs (AMD EPYC)."]}}